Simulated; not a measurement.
{"formula": "AgVO2(IO3)2", "space_group": "Pccn", "property": "relaxed structure and ground state", "method": {"name": "PBE+D3", "program": "dft", "in_general": "The crystal is relaxed with density functional theory in a plane-wave PAW code, using PBE+D3, with spin. That is PBE, a GGA functional, with the D3(BJ) correction for dispersion forces. DFT starts from a learned potential's guess (PET-MAD or PET-OMat) where that lies near the starting structure, and from the starting structure too where the guess goes far. A few collinear magnetic orders are tried wherever a moment survives, and the relaxation keeps the starting symmetry unless such an order lowers it. All this is at 0 K, for perfectly ordered crystals, without zero-point energy, spin–orbit coupling or a Hubbard U."}, "structure": {"cell": {"a": 10.686, "b": 17.827, "c": 14.101}, "sites": [["Ag", "8e", 0.2376, 0.1378, 0.2436], ["Ag", "8e", 0.2511, 0.1319, 0.0106], ["V", "8e", 0.2294, 0.6076, 0.2384], ["V", "8e", 0.2352, 0.6129, 0.9939], ["I", "8e", -0.0062, 0.5103, 0.3785], ["I", "8e", 0.0084, 0.2162, 0.6245], ["I", "8e", 0.0163, 0.7076, 0.6241], ["I", "8e", 0.0365, 0.0153, 0.3742], ["O", "8e", 0.0704, 0.1194, 0.6232], ["O", "8e", 0.0837, 0.1012, 0.1195], ["O", "8e", 0.1021, 0.1334, 0.8796], ["O", "8e", 0.0992, 0.1103, 0.3814], ["O", "8e", 0.1063, 0.2454, 0.7282], ["O", "8e", 0.1095, 0.6648, 0.7246], ["O", "8e", 0.1082, 0.2497, 0.0264], ["O", "8e", 0.1064, 0.5305, 0.2751], ["O", "8e", 0.1149, 0.5224, 0.4735], ["O", "8e", 0.1204, 0.6721, 0.5265], ["O", "8e", 0.1236, 0.6715, 0.021], ["O", "8e", 0.1294, 0.5218, 0.9795], ["O", "8e", 0.138, 0.5134, 0.7745], ["O", "8e", 0.1355, 0.677, 0.2236], ["O", "8e", 0.2433, 0.6266, 0.8742], ["O", "8e", 0.247, 0.5702, 0.1256]], "relaxed_in": "PBE+D3", "starting_structure": "a measured one from the Crystallography Open Database", "before_relaxation": {"space_group": "Pccn", "cell": {"a": 10.709, "b": 17.599, "c": 14.286}, "sites": [["Ag", "8e", 0.2408, 0.135, 0.2419], ["Ag", "8e", 0.2472, 0.1305, 0.0127], ["V", "8e", 0.2363, 0.605, 0.2347], ["V", "8e", 0.2375, 0.6113, 0.9906], ["I", "8e", 0.0036, 0.5125, 0.3763], ["I", "8e", 0.014, 0.217, 0.6242], ["I", "8e", 0.0176, 0.7065, 0.6231], ["I", "8e", 0.0403, 0.0181, 0.3755], ["O", "8e", 0.0689, 0.1196, 0.6229], ["O", "8e", 0.0716, 0.1034, 0.1226], ["O", "8e", 0.1015, 0.1341, 0.8796], ["O", "8e", 0.1036, 0.1126, 0.3793], ["O", "8e", 0.107, 0.2466, 0.7253], ["O", "8e", 0.1085, 0.6657, 0.7213], ["O", "8e", 0.1101, 0.2498, 0.0274], ["O", "8e", 0.112, 0.5272, 0.2759], ["O", "8e", 0.1161, 0.5231, 0.4722], ["O", "8e", 0.1189, 0.6729, 0.5283], ["O", "8e", 0.1263, 0.6679, 0.024], ["O", "8e", 0.1288, 0.5194, 0.9771], ["O", "8e", 0.1345, 0.5142, 0.778], ["O", "8e", 0.1404, 0.674, 0.2209], ["O", "8e", 0.242, 0.6294, 0.8755], ["O", "8e", 0.2495, 0.5663, 0.1263]]}}, "values": {"volume_Å3_per_atom": 13.99, "density_g_per_cm3": 5.35, "formation_energy_eV_per_atom": -0.857, "band_gap_eV": 1.22, "least_direct_gap_eV": 1.22, "magnetic_order": "none"}, "measured": ["The calculation began from the structure of COD 7024505 (Sun et al., Dalton transactions (Cambridge, England : 2003), 2010, doi:10.1039/b917907k)."], "notes_on_the_results": {"notes": ["Relaxed AgVO₂(IO₃)₂: space group Pccn, 192 atoms in the primitive cell, 13.99 Å³ per atom, 5.35 g/cm³", "Neighbours: Ag1 has 7 O at 2.49 to 2.93 Å [1 more O at 3.46 Å]. Ag2 has 6 O at 2.42 to 2.60 Å [distorted AgO₆ trigonal prism; 1 more O at 3.06 Å]. V1 and V2 have 6 O (2 at 1.61 to 1.74, 3 at 1.92 to 2.01 and 1 at 2.26 to 2.29 Å, the nearest two 100 to 104° apart) [VO₆ octahedron, uneven bonds, angles 79 to 104°]. I1 has 4 O (3 at 1.82 to 1.92 and 1 at 2.46 Å) [IO₃ trigonal pyramid]. I2, I3 and I4 have 3 O at 1.82 to 1.90 Å [IO₃ trigonal pyramid]. O1, O2, O3, O4, O5 and O7 have 1 I at 1.82 to 1.87 Å and 2 Ag at 2.42 to 2.68 Å. O6, O8, O10 and O12 have 1 I at 1.88 to 1.92 Å and 1 V at 1.92 to 2.01 Å (I–O–V 131 to 147°). O9 has 2 I at 1.88 and 2.46 Å and 1 V at 2.29 Å. O11 and O14 have 1 V at 1.61 to 1.63 Å. O13 has 1 I at 1.85 Å, 1 V at 2.26 Å (I–O–V 138°) and 1 Ag at 2.93 Å. O15 has 2 V at 1.71 and 1.97 Å (161° apart). O16 has 2 V at 1.74 and 2.01 Å (134° apart). The shortest Ag–Ag distance is 3.29 Å and V–V 3.45 Å.", "DFT ends in this structure both from the starting structure and from a learned potential's guess.", "Formation energy: −0.857 eV per atom, from fcc Ag (space group Fm-3m), bcc V (space group Im-3m), solid I₂ (space group Cmce) and O₂ molecules.", "Magnetism: no moments. No lower state came from starting with parallel or opposed spins.", "Band gap (PBE+D3): 1.22 eV, direct, at Γ. The valence bands are as high at the zone-boundary point k = (0, 0.5, 0), to within 0.01 eV. Here k is in the reciprocal axes of the conventional cell."]}, "run_times": {"this_calculation": ["The learned potential PET-OMat, first guess at the structure, which DFT may not use (192 atoms): 44 s on 4 vCPUs (AMD EPYC).", "PBE+D3 single point, 5 runs (192 atoms): from 46 s (4 k-points, light settings) to 3.5 min (24 k-points) on 16 vCPUs (AMD EPYC), summing to 11 min.", "PBE+D3 relaxation, 2 runs (192 atoms, 4 k-points, 11 steps): 5.5 to 7.2 min each on 16 vCPUs (AMD EPYC).", "PBE+D3 single point with band energies, 2 runs (192 atoms, 4 k-points): 2.2 min (bands at 11 k-points) and 2.4 min (bands at 20 k-points) on 16 vCPUs (AMD EPYC).", "s-dftd3, D3 dispersion energies at several volumes (192 atoms): 2 s on 4 vCPUs (AMD EPYC).", "Together these used 7.6 vCPU-hours."]}}